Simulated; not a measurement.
{"formula": "SrIn2NpBr8", "space_group": "P2/m", "property": "altermagnetism and spin splitting", "method": {"name": "r²SCAN+U (U = 1 eV on Np)", "program": "dft", "known_error": "Its classing of a given order agreed with a second analysis for all 137 antiferromagnets in our tests, so it is as sure as the calculated order and structure."}, "notes": ["The values leave out spin–orbit coupling.", "The remaining notes are on the crystal's structure and ground state.", "The moments on neptunium are the spins alone, without the orbital moment, which opposes the spin and is usually as large or larger. The real moments on neptunium, and their order, may be quite different, or they may vanish.", "r²SCAN+U can choose the wrong magnetic order, or give one to a crystal that really has none."], "structure": {"cell": {"a": 7.356, "b": 8.953, "c": 7.195, "beta": 93.02}, "sites": [["Sr", "1a", 0, 0, 0], ["In", "2l", 0.5, 0.2476, 0.5], ["Np", "1b", 0, 0.5, 0], ["Br", "2m", 0.2491, 0, 0.3499], ["Br", "2n", 0.1928, 0.5, 0.3322], ["Br", "4o", 0.2265, 0.2714, 0.8721]], "relaxed_in": "r²SCAN+U (U = 1 eV on Np)", "starting_structure": "a calculated one from the Alexandria database"}, "values": {"is_altermagnet": false, "largest_spin_moment_within_a_sphere_μB": 3.03}, "ground_state": {"method": "r²SCAN+U", "program": "dft", "energy_above_hull_meV_per_atom": 128, "magnetic_order": "antiferromagnetic"}, "notes_on_the_results": {"notes": ["In the calculated order, spins are parallel out to 7.19 Å, and opposed in all of the Np–Np pairs at 7.36 Å and in none at 8.95 Å. The real crystal's pattern can be another.", "It isn't an altermagnet, since a translation takes one spin's atoms to the other's, which makes the two spins' bands the same at every k-point. None of the orders that were searched is one."]}}